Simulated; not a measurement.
{"formula": "Li2NpZr2S6", "space_group": "C2/m", "property": "electric field gradients and quadrupole couplings", "method": {"name": "r²SCAN", "program": "dft", "known_error": "In our tests on 74 crystals, none a known magnet or with a U, 83 quadrupole couplings lay typically 10% from the measured ones, but small ones can be far off, and in four salts with nearly degenerate d orbitals Fe's Mössbauer splittings were mostly 1.6 to 3 times too large."}, "notes": ["The gradients are for atoms at rest. Vzz is the tensor's principal value of largest size. A coupling is the size of eQVzz/h, for the isotope's tabulated quadrupole moment Q (Stone, IAEA, INDC(NDS)-0833, 2021). A site's number counts its element's sites in the structure's order.", "Spin–orbit coupling is left out, which can move the gradients at and beside Np. In our tests it moved some heavy elements' by next to nothing, and Bi's in Bi₂Se₃ by over half.", "The gradients are those of the magnetic state, whose order, uneven filling of the orbitals or slight distortion can give a site a gradient or an asymmetry that the structure's symmetry forbids. Where it makes a site's atoms differ, the largest is given. An NQR line leaves out the hyperfine field of that order, which would split it.", "The remaining notes are on the crystal's structure and ground state.", "A partly filled 5f shell has several states in r²SCAN, and a calculation can end in one that is up to 0.1 eV per atom above the lowest, with another gap and another ranking of the magnetic orders. In our tests, r²SCAN's volumes for metals with moments on uranium, plutonium or americium ran from 6% too small to 15% too large.", "The ground state's moments on neptunium are the spins alone, without the orbital moments that spin–orbit coupling brings. The real moments on neptunium, and their order, may be quite different, and in many such metals they vanish.", "r²SCAN can give a metal moments that are too large, or that the real one lacks, and can choose the wrong order."], "caution": "Some of these results are doubtful; see the notes after them.", "values": {"sites": {"Li": {"Vzz_1e21_V_per_m2": 0.03}, "Np": {"Vzz_1e21_V_per_m2": null}, "Zr": {"Vzz_1e21_V_per_m2": -1.32, "asymmetry": 0.99, "isotope": "91Zr", "quadrupole_coupling_size_MHz": 5.61, "highest_NQR_line_MHz": 1.49}, "S1": {"Vzz_1e21_V_per_m2": -2.01, "asymmetry": 0.01, "isotope": "33S", "quadrupole_coupling_size_MHz": 3.37, "highest_NQR_line_MHz": 1.68}, "S2": {"Vzz_1e21_V_per_m2": 1.24, "asymmetry": 0.22, "isotope": "33S", "quadrupole_coupling_size_MHz": 2.08, "highest_NQR_line_MHz": 1.05}}}, "structure": {"cell": {"a": 6.507, "b": 11.396, "c": 6.544, "beta": 109.6}, "sites": [["Li", "4g", 0, 0.168, 0], ["Np", "2c", 0, 0, 0.5], ["Zr", "4h", 0, 0.3354, 0.5], ["S", "4i", 0.2675, 0, 0.2526], ["S", "8j", 0.2456, 0.322, 0.2567]], "relaxed_in": "r²SCAN", "starting_structure": "a calculated one from the Alexandria database"}, "ground_state": {"method": "r²SCAN", "program": "dft", "energy_above_hull_meV_per_atom": 58, "magnetic_order": "antiferromagnetic"}, "notes_on_the_results": {"notes": ["In 10²¹ V/m², Vzz comes out as +15.1 (asymmetry 0.54) at Np. That isn't given as a value, since the f shell may be partly filled, and this calculation can't be relied on for which of its orbitals are filled.", "At Zr, S1 and S2, a coarser mesh of k-points may change the gradient by up to a quarter, or by 0.04 × 10²¹ V/m² where it is small.", "At Li the asymmetry comes out as 0.03, with Vzz at 74° to its shortest bond (to S), and 7Li's coupling and highest NQR line as 0.03 and 0.015 MHz. Only Vzz is given as a value, and it shows only that the gradient is near zero, since in a metal so small a one may be mostly the k-mesh's noise.", "Where the asymmetry is near 1, Vzz's sign and axis say little.", "The remaining notes are on the crystal's structure and ground state.", "The ground state's Fermi level lies about 0.5 eV above a gap of about 0.4 eV, with 2 electrons between them for every 22 atoms. DFT can miss strong correlation in the 5f bands of neptunium, so the real states at the Fermi level may be quite different."]}, "run_times": {"this_property": ["r²SCAN single point with electric field gradients, 2 runs (22 atoms, spin-polarised): 70 s (224 k-points) and 2.8 min (432 k-points) on 16 vCPUs (Intel Xeon)."]}}